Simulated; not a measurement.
{"material": "amorphous SiO₂/largely crystalline HfO₂ with an oxide layer of 50% Pb and 50% Ti", "family": "dipole layers between amorphous silica and largely crystalline hafnia", "design": {"dopant": "Ti", "codopant": "Pb", "share": 50}, "added_cations_1e14_per_cm2": {"Pb": 3.63, "Ti": 3.63}, "method": "Learned potentials made this structure. NEP89 quenched the two films, and PET-MAD relaxed them, and then, with every mass set to 25 u, melted the middle of the stack at 5000 K, held it at 3200 K for 4.5 ps, cooled it to 1400 K in 9 ps and then to 100 K, and relaxed it. r²SCAN at 500 eV (PAW, Γ point, dipole correction) then relaxed it for up to 12 steps, towards 0.12 eV/Å. Atoms tagged 0 stayed where the potentials put them, and those tagged 2 moved as one body. The undoped stacks' and crystalline oxides' values were calculated beforehand in the DFT code, with the same PAW files. A threshold shift is the vacuum step of a blank, which is the same stack with a layer of HfO₂, less this stack's.", "check_against_measurements": "This method missed its check: for six elements, differences between mean shifts were 0.32 V off, where 0.25 was allowed and predicting no change gives 0.44. That supports a large change's direction, and not its size. The other quantities are unchecked. No measured shift was compared for Pb. Measured with Ti alone, in other stacks: about +0.25 V for 1 nm of its oxide (Maeng et al., Applied Physics Letters 96, 082905, 2010).", "limits": "There is no silicon channel, gate metal or fixed charge, and the layer was put at the interface by hand. The potentials have no explicit long-range electrostatics. PET-MAD's energies favour large dipoles more than r²SCAN's do, so it probably exaggerates differences between layers. The slab's free faces can set its gap. The melt's height is fixed by an assumed volume for each oxide, which the added thickness mostly repeats.", "note": "This is one small glass. Its step scatters from glass to glass by 0.6 to 1.2 V, depending on the layer, so only the mean of many is a prediction. A state's shares are as the DFT code divides it among the atoms, and another division would give other shares.", "zero_of_the_shifts": "The blank only adds HfO₂ to HfO₂, which should shift nothing, yet its vacuum step lies 0.26 ± 0.05 V from that of the stack with no layer, for an unknown cause. So the zero of these shifts is unsure by about that much, and those from the blank were mostly more negative than the measured ones.", "threshold_shift_of_all_cells_V": {"mean": -0.456, "standard_error": 0.061, "cells": 127, "mean_from_the_stack_with_no_layer": -0.196}, "r2SCAN": {"vacuum_step_hafnia_less_silica_eV": -0.077, "slab_gap_eV": 3.15, "highest_filled_state_shares": {"O": 0.94, "Si": 0.0, "Hf": 0.06, "Ti": 0.0, "Pb": 0.0}, "lowest_empty_state_shares": {"O": 0.41, "Si": 0.03, "Hf": 0.0, "Ti": 0.02, "Pb": 0.54}, "threshold_shift_V": -0.891, "largest_force_left_eV_per_angstrom": 0.11, "dopants": {"Pb": {"effective_coordination_number": 3.41, "oxygen_bond_angstrom": 2.38, "share_of_its_oxygens_on_Si": 0.83, "share_of_its_oxygens_on_Hf": 0.17}, "Ti": {"effective_coordination_number": 4.29, "oxygen_bond_angstrom": 1.846, "share_of_its_oxygens_on_Si": 0.24, "share_of_its_oxygens_on_Hf": 0.71}}, "Si_O_Si_bridges": 42, "oxygens_on_one_Si": 12, "O_O_bonds": 0}, "structure_from_the_learned_potentials": {"cell_angstrom": [10.5, 10.5, 30.0], "elements": "O O O Si O O Si O O Si Si Si O O Si Si O Si O Si O Si Si Si O O Si O Si O O O Si Si O O Si O O Si O O Si O O O O O O O O O O Si O Si Si O O Si O O O O O O O O Si O O O O Hf Hf O O O O O O O O Hf Hf O O Hf O O O Hf O O O O Hf Hf O O O O Hf O Hf O O O Hf O Hf Hf O O O O O Hf Hf Hf O O O Hf Hf O O Hf O Hf O O O Hf O Hf O O O O Hf O Hf O Ti O O Ti O O Pb Pb O O O Ti O Pb O O O Pb Ti O", "tags": "01101111001111000100001000001101110101111011110100001100111001111000101021211221222121121211111111222211122221221211122112212211122222112112221111111111111111111111", "positions_angstrom": [[9.99, 1.163, 5.651], [6.819, 1.293, 11.077], [3.488, 2.19, 16.365], [6.334, 0.602, 7.44], [10.17, 8.197, 9.597], [7.968, 4.467, 15.092], [8.431, 4.181, 13.583], [0.469, 9.274, 11.692], [8.33, 4.993, 8.143], [7.31, 4.896, 9.407], [0.16, 1.602, 9.465], [3.639, 7.674, 9.581], [8.296, 9.582, 10.911], [0.889, 2.711, 10.405], [10.016, 8.405, 8.031], [2.273, 7.023, 7.261], [2.165, 5.665, 6.363], [7.618, 6.663, 11.771], [5.89, 4.426, 8.727], [10.462, 2.546, 6.44], [2.137, 4.033, 8.432], [7.879, 7.685, 6.217], [4.142, 4.043, 12.137], [8.198, 4.75, 6.526], [9.816, 9.944, 7.53], [5.176, 10.099, 6.888], [4.969, 8.501, 7.11], [7.59, 0.715, 6.422], [6.946, 2.855, 11.48], [7.3, 6.269, 10.235], [8.616, 7.689, 7.655], [5.493, 3.526, 11.425], [1.855, 6.006, 15.952], [9.624, 8.671, 11.018], [2.608, 6.528, 8.786], [7.809, 3.697, 10.393], [9.007, 10.452, 6.205], [2.108, 4.376, 15.474], [3.814, 3.108, 13.38], [7.804, 0.42, 10.145], [2.543, 4.101, 18.76], [3.49, 7.952, 6.666], [4.774, 7.071, 12.429], [9.09, 7.404, 11.894], [9.168, 1.278, 10.0], [5.256, 0.57, 18.56], [8.546, 9.016, 5.454], [7.838, 5.4, 12.704], [6.987, 0.029, 8.805], [0.841, 7.789, 7.31], [8.214, 6.169, 5.683], [1.482, 3.083, 6.079], [4.176, 6.995, 10.921], [1.958, 2.742, 15.925], [6.249, 7.796, 6.372], [5.566, 3.624, 7.328], [1.677, 4.131, 9.995], [6.345, 7.484, 12.28], [1.057, 0.265, 9.577], [2.477, 4.132, 6.847], [10.492, 2.224, 8.022], [7.67, 2.867, 12.944], [2.318, 0.515, 11.915], [2.734, 8.927, 10.109], [4.49, 5.498, 12.874], [5.664, 2.043, 7.641], [4.088, 3.887, 6.7], [4.992, 8.235, 8.699], [1.739, 9.988, 10.842], [6.736, 4.058, 6.28], [0.676, 5.295, 10.415], [9.41, 3.754, 6.096], [3.522, 0.354, 22.533], [9.038, 0.378, 20.42], [2.109, 5.61, 23.017], [0.434, 8.736, 17.358], [0.037, 0.462, 19.042], [8.73, 2.112, 24.497], [8.732, 9.108, 24.498], [2.288, 5.523, 20.885], [0.994, 0.361, 22.732], [6.245, 3.862, 22.733], [0.672, 9.111, 24.544], [6.406, 5.282, 19.259], [10.026, 0.36, 24.124], [10.096, 5.91, 20.168], [8.805, 6.966, 16.493], [2.11, 9.11, 23.018], [2.403, 2.34, 20.775], [8.731, 5.612, 24.5], [7.856, 3.818, 18.832], [9.116, 3.875, 20.418], [7.601, 1.99, 20.702], [0.98, 2.407, 17.106], [7.64, 5.483, 20.926], [2.456, 0.41, 18.576], [3.396, 7.373, 20.452], [6.774, 2.019, 18.672], [8.773, 7.355, 22.54], [3.48, 9.108, 24.491], [8.774, 0.356, 22.541], [0.671, 2.111, 24.545], [1.209, 9.277, 19.159], [2.26, 9.035, 20.912], [7.352, 10.313, 16.01], [6.246, 0.363, 22.732], [3.52, 3.858, 22.534], [0.992, 3.86, 22.729], [4.773, 7.36, 24.119], [10.022, 8.9, 20.28], [7.362, 9.111, 23.025], [2.108, 2.111, 23.017], [7.836, 0.196, 18.739], [5.919, 2.111, 24.546], [6.179, 6.798, 15.04], [6.371, 8.884, 17.007], [6.209, 5.382, 17.279], [4.773, 0.359, 24.118], [10.026, 3.86, 24.123], [1.127, 2.17, 19.162], [10.135, 2.137, 20.728], [0.995, 7.36, 22.731], [6.247, 7.362, 22.734], [3.64, 3.914, 20.401], [4.773, 3.86, 24.118], [5.92, 5.61, 24.546], [4.656, 8.482, 19.462], [4.878, 8.351, 15.368], [6.024, 9.868, 14.66], [7.36, 2.112, 23.024], [3.478, 2.108, 24.488], [3.48, 5.612, 24.489], [0.673, 5.609, 24.544], [10.026, 7.36, 24.123], [7.305, 7.248, 19.077], [8.775, 7.349, 20.481], [3.522, 7.356, 22.533], [0.085, 3.895, 19.053], [7.51, 9.173, 20.869], [8.771, 3.859, 22.541], [7.361, 5.611, 23.026], [5.92, 9.113, 24.545], [6.4, 9.131, 19.044], [9.099, 9.56, 15.366], [3.797, 0.62, 17.436], [10.026, 4.023, 13.326], [4.112, 8.07, 13.485], [10.108, 8.124, 15.977], [3.707, 9.737, 16.307], [2.971, 4.176, 11.027], [0.77, 5.878, 12.523], [0.187, 1.732, 12.965], [4.767, 5.758, 20.273], [0.995, 5.816, 17.295], [0.87, 6.968, 15.038], [1.21, 5.449, 19.062], [6.968, 1.644, 16.681], [3.686, 0.878, 13.735], [3.391, 6.58, 15.907], [5.336, 3.376, 19.367], [1.65, 1.874, 14.564], [4.603, 4.564, 15.401], [7.398, 5.956, 16.041], [1.975, 7.3, 19.052]]}, "structure_after_r2SCAN": {"cell_angstrom": [10.5, 10.5, 30.0], "elements": "O O O Si O O Si O O Si Si Si O O Si Si O Si O Si O Si Si Si O O Si O Si O O O Si Si O O Si O O Si O O Si O O O O O O O O O O Si O Si Si O O Si O O O O O O O O Si O O O O Hf Hf O O O O O O O O Hf Hf O O Hf O O O Hf O O O O Hf Hf O O O O Hf O Hf O O O Hf O Hf Hf O O O O O Hf Hf Hf O O O Hf Hf O O Hf O Hf O O O Hf O Hf O O O O Hf O Hf O Ti O O Ti O O Pb Pb O O O Ti O Pb O O O Pb Ti O", "tags": "01101111001111000100001000001101110101111011110100001100111001111000101021211221222121121211111111222211122221221211122112212211122222112112221111111111111111111111", "positions_angstrom": [[9.99, 1.163, 5.651], [6.814, 1.245, 11.076], [3.332, 1.678, 16.574], [6.334, 0.602, 7.44], [10.16, 8.177, 9.594], [8.021, 4.272, 15.127], [8.504, 4.049, 13.618], [0.464, 9.264, 11.683], [8.33, 4.993, 8.143], [7.31, 4.896, 9.407], [0.162, 1.595, 9.468], [3.653, 7.653, 9.602], [8.3, 9.558, 10.898], [0.902, 2.695, 10.393], [10.016, 8.405, 8.031], [2.273, 7.023, 7.261], [2.165, 5.665, 6.363], [7.666, 6.58, 11.839], [5.89, 4.426, 8.727], [10.462, 2.546, 6.44], [2.137, 4.033, 8.432], [7.879, 7.685, 6.217], [4.05, 3.939, 12.142], [8.198, 4.75, 6.526], [9.816, 9.944, 7.53], [5.176, 10.099, 6.888], [4.969, 8.501, 7.11], [7.59, 0.715, 6.422], [6.927, 2.803, 11.497], [7.335, 6.236, 10.285], [8.616, 7.689, 7.655], [5.449, 3.402, 11.54], [1.557, 5.385, 16.135], [9.621, 8.643, 11.022], [2.608, 6.528, 8.786], [7.744, 3.668, 10.389], [9.007, 10.452, 6.205], [1.833, 3.783, 15.682], [3.501, 2.98, 13.286], [7.812, 0.4, 10.145], [2.313, 3.519, 18.92], [3.49, 7.952, 6.666], [4.759, 6.937, 12.481], [9.094, 7.402, 11.927], [9.163, 1.269, 9.976], [5.072, -0.016, 18.669], [8.546, 9.016, 5.454], [8.03, 5.327, 12.742], [6.987, 0.029, 8.805], [0.841, 7.789, 7.31], [8.214, 6.169, 5.683], [1.482, 3.083, 6.079], [4.216, 7.0, 10.944], [1.798, 2.178, 16.125], [6.249, 7.796, 6.372], [5.566, 3.624, 7.328], [1.664, 4.125, 9.99], [6.357, 7.296, 12.408], [1.06, 0.257, 9.587], [2.477, 4.132, 6.847], [10.492, 2.224, 8.022], [7.703, 2.794, 12.926], [2.352, 0.456, 11.926], [2.724, 8.898, 10.1], [4.408, 5.378, 12.873], [5.664, 2.043, 7.641], [4.088, 3.887, 6.7], [4.992, 8.235, 8.699], [1.745, 9.96, 10.841], [6.736, 4.058, 6.28], [0.652, 5.266, 10.432], [9.41, 3.754, 6.096], [3.263, -0.281, 22.71], [8.8, -0.257, 20.588], [1.85, 4.976, 23.194], [0.483, 8.166, 17.452], [-0.188, -0.172, 19.212], [8.471, 1.478, 24.674], [8.473, 8.473, 24.675], [2.041, 4.891, 21.065], [0.735, -0.273, 22.909], [5.986, 3.228, 22.91], [0.413, 8.477, 24.721], [6.172, 4.698, 19.407], [9.767, -0.274, 24.302], [9.854, 5.29, 20.371], [8.584, 6.624, 16.789], [1.851, 8.476, 23.195], [2.152, 1.728, 20.922], [8.472, 4.978, 24.677], [7.63, 3.248, 19.073], [8.915, 3.321, 20.611], [7.31, 1.279, 20.867], [0.782, 1.745, 17.246], [7.381, 4.884, 21.098], [2.253, -0.193, 18.754], [3.16, 6.743, 20.634], [6.55, 1.465, 18.915], [8.514, 6.721, 22.717], [3.221, 8.474, 24.668], [8.515, -0.278, 22.718], [0.412, 1.477, 24.722], [1.016, 8.668, 19.345], [2.025, 8.41, 21.09], [7.425, 9.898, 16.496], [5.987, -0.271, 22.909], [3.262, 3.223, 22.711], [0.734, 3.226, 22.906], [4.514, 6.726, 24.296], [9.777, 8.257, 20.387], [7.103, 8.477, 23.202], [1.849, 1.477, 23.194], [7.642, -0.453, 18.829], [5.66, 1.476, 24.723], [6.001, 6.374, 15.206], [6.242, 8.359, 17.192], [6.079, 4.817, 17.392], [4.514, -0.275, 24.295], [9.767, 3.226, 24.3], [0.881, 1.546, 19.321], [9.854, 1.523, 20.866], [0.736, 6.726, 22.908], [5.988, 6.728, 22.911], [3.392, 3.308, 20.576], [4.514, 3.226, 24.295], [5.661, 4.976, 24.723], [4.402, 7.871, 19.624], [4.979, 8.162, 15.465], [6.158, 9.618, 14.976], [7.101, 1.477, 23.201], [3.22, 1.474, 24.665], [3.221, 4.978, 24.666], [0.414, 4.975, 24.721], [9.767, 6.725, 24.3], [7.049, 6.643, 19.25], [8.518, 6.74, 20.665], [3.264, 6.722, 22.71], [-0.143, 3.283, 19.216], [7.266, 8.559, 21.03], [8.512, 3.225, 22.718], [7.102, 4.977, 23.203], [5.661, 8.478, 24.722], [6.144, 8.519, 19.221], [9.082, 9.133, 15.652], [3.581, 0.081, 17.601], [10.097, 3.851, 13.374], [4.133, 7.912, 13.579], [9.989, 7.617, 16.168], [3.588, 9.254, 16.403], [2.998, 4.171, 10.939], [0.739, 5.762, 12.598], [0.258, 1.576, 12.986], [4.524, 5.146, 20.425], [0.682, 5.233, 17.474], [0.58, 6.329, 15.175], [0.97, 4.842, 19.24], [6.993, 1.255, 16.965], [3.688, 0.778, 13.775], [3.073, 5.98, 16.091], [5.088, 2.795, 19.511], [1.606, 1.364, 14.695], [4.416, 4.3, 15.545], [7.253, 5.565, 16.218], [1.734, 6.67, 19.249]]}, "run_times": ["melt and quench of 2 cells with the learned potential PET-MAD, 64 runs (164 atoms): 3,334 to 6,077 s each on 4 vCPUs (AMD EPYC).", "r²SCAN relaxation, 127 runs (164 atoms): 115 to 1,108 s each on 16 vCPUs (AMD EPYC, Intel Xeon).", "HSE06 single point, 4 runs (164 atoms): 477 to 693 s each on 16 vCPUs (AMD EPYC)."]}